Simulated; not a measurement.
{"formula": "CaV2O6", "space_group": "C2/m", "property": "the band gap in the modified Becke–Johnson potential, a semilocal stand-in for a hybrid", "method": {"name": "the mBJ potential, starting from the crystal as relaxed in r²SCAN", "program": "VASP 6.6.1", "run_in": "mBJ", "in_general": "Tran and Blaha's potential (2009) is made for gaps. It is self-consistent on the ground state's structure and magnetic order, without spin–orbit coupling. In our tests against measured gaps, it erred by 0.2 eV without bias for 29 common s–p semiconductors, where r²SCAN was 0.55 too low. mBJ averaged 0.7 too low for wide-gap insulators, 0.4 for empty d shells and 1.3 for copper(I). Open d shells can be far off. VASP gives the potential and its levels, and our own scripts find the band edges.", "caveats": ["The authors of mBJ fitted its two parameters to the measured band gaps of 23 solids, and this crystal may have been among them."]}, "values": {"band_gap_in_mBJ_in_eV": 3.6, "excess_of_the_least_direct_gap_over_the_band_gap_in_mBJ_in_eV": 0.05}, "structure": {"cell": {"a": 10.114, "b": 3.636, "c": 7.131, "beta": 103.5}, "sites": [["Ca", "2a", 0, 0, 0], ["V", "4i", 0.2362, 0, 0.6712], ["O", "4i", 0.0902, 0, 0.7284], ["O", "4i", 0.246, 0, 0.3964], ["O", "4i", 0.3601, 0, 0.874]], "relaxed_in": "r²SCAN", "starting_structure": "a calculated one from the Materials Project"}, "notes_on_the_results": {"notes": ["Band gap in mBJ, by VASP, on the structure that r²SCAN gave: 3.60 eV, indirect, from the zone-boundary point k = (1, 0, 0) to the zone-boundary point k = (0.5, 0.5, 0). The least direct gap is 3.66 eV, at a point near k = (0.4, 0.39, −0.28). Here k is in the reciprocal axes of the conventional cell.", "The potential's strength c, which follows from the cell's mean of |∇ρ|/ρ, is 1.47. Becke and Johnson's own potential has c = 1.", "Band gap in r²SCAN itself, by our DFT code in the ground state: 3.20 eV, indirect, from the zone-boundary point k = (1, 0, 0) to the zone-boundary point k = (0.5, 0.5, 0)."]}, "run_times": {"this_calculation": ["VASP, mBJ ground state and band-edge search (9 atoms, 100 k-points): 5.2 min on 16 vCPUs (AMD EPYC)."]}}